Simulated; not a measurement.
{"property": "XPS core-level shifts at a defect", "host": "rock-salt MgO", "formula": "MgO", "space_group": "Fm-3m", "defect": "a vacancy of Mg next to a vacancy of O", "symbol": "v_Mg–v_O(0)", "charge": 0, "series": ["Core-level shifts of the host's atoms around native defects in rock-salt MgO"], "method": "Every value is calculated by DFT, and not measured, in the plane-wave PAW program VASP 6.6.1. The cell has 160 sites, on a lattice from r²SCAN in our DFT code, with one mean-value k-point, a cutoff of 410 eV and the PAW files Mg_GW and O. The start is the lowest state of this charge in an earlier search of many sites, shapes and spins, in r²SCAN and HSE06. Its relaxation is in the meta-GGA r²SCAN, as a closed shell. That state's bonds, charges and core levels are used to choose at most three atoms, within 5.5 Å of the defect. On that structure, r²SCAN, the screened hybrid HSE06 and the GGA PBEsol give each one's binding energy as the difference of two total energies (ΔSCF), without and with a whole core hole. Its electron leaves the cell, the valence electrons relax, and the atoms and the other core electrons are held. The hole has no spin, and there is no spin–orbit coupling. Such an energy holds a constant of the PAW file, so only its shift is given, from a reference in the same supercell. Our own code aligns each cell with the perfect one by its far atoms' core levels, and takes out the potential of a charged defect's images, as Kumagai and Oba's point charges (Phys. Rev. B 89, 195205) in the crystal's calculated static permittivity. Bader charges are from critic2, with the smooth valence density summed in the whole density's basins, so they can differ from all-electron ones. The warm-ups start from neutral atoms' density, which in a charged cell draws a harmless warning from VASP's mixer (BRMIX).", "definitions": "A positive shift is to a higher binding energy. It's that between two peaks of one sample, with one Fermi level, in the limit of few defects. A defect that moves the Fermi level also moves all the peaks together, which isn't counted. A charged defect's own potential is counted, with no screening by free carriers or by a nearby defect of the other sign. The initial-state part is from the Kohn–Sham core level in the ground state, and the screening part is the rest, which is negative where the electrons screen the hole better than at the reference. The final state is the one that an SCF with a closed shell reached, and there are no satellites, widths or intensities. Few atoms lie beside a dilute defect, so a shift doesn't show that its peak could be seen. A small v is a vacancy.", "lab_check": "This method missed its lab check, whose mark was a mean miss of 25%. On 36 shifts of a host's atom with one or two known bonds changed, r²SCAN's mean miss was 0.63 eV, or 56% of the measured shifts' mean size (59% in HSE06 and 52% in PBEsol). Of the 34 that were measured at 0.3 eV or more, it gave 33 the right sign and 1 almost no shift, but it gave the smaller shift of Si–H in silicon the wrong sign. All are lines of O, C, Si, Ge or As, so no metal's line was checked, and none was measured at a lone defect in a bulk crystal. They are of the same bond at a surface, at an interface or in a film, where its strain, screening and charge differ. Our shift was too large in 13 of the 14 where our defect was charged (mostly O–H), and too small in 15 of the 22 where it was neutral. On 6 shifts between two forms of a guest, mostly in heavily doped or implanted samples, r²SCAN's mean miss was 2.55 eV (89%), with every sign right. Most of that miss is from two shifts in SiO₂ between forms of opposite charge, which it made about 2.5 times too large.", "known_error": "In our tests in r²SCAN, a cell about twice as large moved 35 shifts at 16 charged defects by a mean 0.02 eV (1.5% of their mean size) and at most 0.08, and 12 shifts at 6 neutral ones by a mean 0.04 eV (6%) and at most 0.15, at a deep defect in silicon. A cutoff of 600 eV with harder PAW files for the light elements moved 20 shifts by a mean 0.01 eV (0.7%). Like atoms' core levels in the perfect cells differ by up to 0.04 eV, and mostly by under 0.01, so a shift of under 0.1 eV means little. Searching 61 defects again, with three times the random moves, found a lower state at 7 of their 183 stable charges (4%).", "notes": ["In our test on one pair of gas molecules, the frozen core of this PAW file for Mg made the Mg 2p shift 13% larger than all-electron ΔSCF's in PySCF."], "lines": [{"line": "Mg 2p", "atom": "Mg6", "which": "the Mg whose bonds the defect changes most, or one of several such, which is on or near a site of its own, 2.3 Å from the nearest part of the defect", "neighbours_in_r²SCAN": "5 O at 1.96 to 2.06 Å", "Bader_charge_in_r²SCAN_e": 1.65, "against": "the line of Mg in the perfect crystal", "shift_eV": {"r²SCAN": 0.46, "HSE06": 0.49, "PBEsol": 0.44}, "agreement_between_methods": "The three methods agree on the sign. They span 0.05 eV, or 11% of their mean size.", "parts_in_r²SCAN_eV": {"initial_state": 0.51, "screening": -0.05}, "alignment_and_images_included_in_r²SCAN_eV": -0.1, "reference_sites_in_r²SCAN": [{"neighbours": "6 O at 2.10 Å", "Bader_charge_e": 1.67}]}, {"line": "O 1s", "atom": "O1", "which": "the O whose bonds the defect changes most, or one of several such, which is on or near a site of its own, 2.2 Å from the nearest part of the defect", "neighbours_in_r²SCAN": "5 Mg at 1.98 to 2.04 Å", "Bader_charge_in_r²SCAN_e": -1.64, "against": "the line of O in the perfect crystal", "shift_eV": {"r²SCAN": -0.87, "HSE06": -0.86, "PBEsol": -0.82}, "agreement_between_methods": "The three methods agree on the sign. They span 0.05 eV, or 6% of their mean size.", "parts_in_r²SCAN_eV": {"initial_state": -0.95, "screening": 0.08}, "alignment_and_images_included_in_r²SCAN_eV": -0.1, "reference_sites_in_r²SCAN": [{"neighbours": "6 Mg at 2.10 Å", "Bader_charge_e": -1.67}]}, {"line": "Mg 2p", "atom": "Mg18", "which": "of the Mg at and around the defect, the one with the largest negative initial-state shift, which is on or near a site of its own, 4.2 Å from the nearest part of the defect", "neighbours_in_r²SCAN": "6 O at 1.98 to 2.12 Å", "Bader_charge_in_r²SCAN_e": 1.66, "against": "the line of Mg in the perfect crystal", "shift_eV": {"r²SCAN": -0.45, "HSE06": -0.46, "PBEsol": -0.43}, "agreement_between_methods": "The three methods agree on the sign. They span 0.03 eV, or 7% of their mean size.", "parts_in_r²SCAN_eV": {"initial_state": -0.44, "screening": -0.01}, "alignment_and_images_included_in_r²SCAN_eV": -0.1, "reference_sites_in_r²SCAN": [{"neighbours": "6 O at 2.10 Å", "Bader_charge_e": 1.67}]}], "structure_in_r²SCAN": {"shape": "A 6-fold site of Mg is empty. A 6-fold site of O is empty. The two empty sites are 2.10 Å apart.", "largest_force_eV_per_Å": 0.02, "triplet_above_the_closed_shell_at_this_structure_and_k_point_eV": 3.58, "nearest_and_most_shifted_atoms": {"columns": "atom, x, y and z (Å from the defect's middle), Bader charge (e), and initial-state shift (eV; Mg 2p and O 1s) from its own site in the perfect crystal, or for one of the defect's own atoms from its reference", "rows": ["O1 0.000 -3.279 0.000 -1.64 -0.95", "O2 -0.001 -1.014 2.238 -1.64 -0.66", "O3 2.239 -1.015 0.002 -1.64 -0.66", "O4 -2.239 -1.015 -0.002 -1.64 -0.66", "O5 0.002 -1.015 -2.239 -1.64 -0.66", "Mg6 0.000 3.333 0.000 +1.65 +0.51", "Mg7 -0.002 0.988 2.294 +1.65 +0.33", "Mg8 -2.294 0.988 -0.002 +1.65 +0.33", "Mg9 2.294 0.988 0.002 +1.65 +0.33", "Mg10 0.002 0.988 -2.294 +1.65 +0.33", "Mg11 -0.002 -3.086 2.033 +1.67 -0.22", "Mg12 -2.033 -3.086 -0.003 +1.67 -0.22", "Mg13 2.033 -3.086 0.002 +1.67 -0.22", "Mg14 0.003 -3.086 -2.033 +1.67 -0.22", "Mg15 2.037 -1.054 2.039 +1.67 -0.22", "Mg16 -2.039 -1.054 2.037 +1.67 -0.22", "O17 -0.001 3.086 2.048 -1.67 +0.39", "Mg18 0.000 -5.263 0.000 +1.66 -0.44"]}, "primitive_cell_Å": ["2.1019 -2.1019 0.0000", "-2.1019 0.0000 -2.1019", "2.1019 2.1019 0.0000"], "supercell_matrix": [[1, 4, 5], [-1, -2, 3], [3, -2, -1]], "nearest_image_Å": 12.6}, "run_times": ["r²SCAN relaxation in VASP, with core levels and a triplet's single point (158 atoms): 545 s on 16 vCPUs (AMD EPYC).", "r²SCAN relaxation of the perfect cell in VASP, with core levels and Bader charges (160 atoms): 262 s on 16 vCPUs (AMD EPYC).", "r²SCAN single point in VASP, and its Bader charges in critic2, 2 runs (158 to 160 atoms): 148 to 300 s each on 16 vCPUs (AMD EPYC).", "r²SCAN single points without a core hole and with each, in VASP, from a semilocal warm-up, 3 runs (158 to 160 atoms): 244 to 826 s each on 16 vCPUs (AMD EPYC).", "HSE06 single point without a core hole, in VASP, from a semilocal warm-up, 2 runs (158 to 160 atoms): 462 to 510 s each on 16 vCPUs (AMD EPYC).", "HSE06 single point with a core hole, in VASP, from a semilocal warm-up, 5 runs (158 to 160 atoms): 528 to 769 s each on 16 vCPUs (AMD EPYC, Intel Xeon).", "PBEsol single points without a core hole and with each, in VASP, from a semilocal warm-up, 3 runs (158 to 160 atoms): 115 to 398 s each on 16 vCPUs (AMD EPYC).", "PBEsol single point without a core hole, in VASP, from a semilocal warm-up (160 atoms): 59 s on 16 vCPUs (AMD EPYC)."]}